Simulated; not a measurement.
{"formula": "SrTeO3", "space_group": "P2_1/c", "property": "Seebeck coefficient against doping and temperature", "of": {"carriers": "electrons"}, "method": {"name": "Boltzmann equation at a constant relaxation time, on r²SCAN's bands with spin–orbit coupling", "program": "The DFT code and BoltzTraP2 26.3.1"}, "notes": ["BoltzTraP2 interpolated the bands from 205 k-points that symmetry leaves distinct, and misses further points near the edges by about 1 meV.", "Each mass is that of one parabolic band with as many electrons and the same conductivity or Seebeck coefficient.", "The values without an axis are for grains of all orientations side by side. In so low a symmetry the axes are the conductivity's principal ones, which are found anew at each doping and temperature.", "While one sign of carrier conducts, the coefficient depends on how the relaxation time changes with energy, and not on its length. The second set of values has scattering in proportion to the density of states, which in doped crystals missed measurements by more, nearly always falling short, and sometimes had the wrong sign.", "The highest power factor is sought among the dopings of 10¹⁷ to 10²¹ per cm³ that give the coefficient the carriers' own sign, and leave the Fermi level within 0.5 eV of the gap.", "Doping only moves the Fermi level in the static crystal's bands, which is crude at 10²¹ per cm³. Phonon drag and polarons are left out, and whether the crystal can be so doped or so heated isn't calculated.", "The remaining notes are on the crystal's structure and ground state.", "The gap in r²SCAN is typically 20 to 30% too narrow, by our tests."], "caution": "Some of these results are doubtful; see the notes after them.", "structure": {"cell": {"a": 6.796, "b": 7.238, "c": 8.716, "beta": 126.73}, "sites": [["Sr", "4e", 0.139, 0.1286, 0.3695], ["Te", "4e", 0.372, 0.6689, 0.6048], ["O", "4e", 0.0881, 0.6839, 0.9799], ["O", "4e", 0.2221, 0.0297, 0.9368], ["O", "4e", 0.394, 0.5899, 0.8189]], "relaxed_in": "r²SCAN", "starting_structure": "a calculated one from the Materials Project"}, "values": {"net_doping_per_cm3": [1e+18, 1e+19, 1e+20, 1e+21], "seebeck_coefficient_microvolt_per_K": {"300 K": [-570, -372, -180, -42], "600 K": [-647, -449, -253, -87], "900 K": [-696, -498, -301, -122]}, "seebeck_coefficient_with_scattering_by_density_of_states_microvolt_per_K": {"300 K": [-537, -340, -150, -7], "600 K": [-606, -407, -211, -29], "900 K": [-646, -447, -250, -60]}, "seebeck_coefficient_by_axis_microvolt_per_K": {"best conducting": {"300 K": [-570, -372, -181, -47], "600 K": [-651, -453, -258, -92], "900 K": [-700, -502, -306, -125]}, "second": {"300 K": [-563, -365, -174, -30], "600 K": [-634, -436, -240, -63], "900 K": [-676, -478, -280, -94]}, "third": {"300 K": [-600, -402, -206, -52], "600 K": [-673, -474, -277, -119], "900 K": [-732, -534, -338, -165]}}, "conductivity_over_relaxation_time_1e18_per_ohm_m_s": {"300 K": [0.021, 0.21, 2.1, 16], "600 K": [0.019, 0.19, 1.9, 14], "900 K": [0.016, 0.16, 1.5, 12]}, "conductivity_over_relaxation_time_by_axis_1e18_per_ohm_m_s": {"best conducting": {"300 K": [0.033, 0.33, 3.3, 27], "600 K": [0.03, 0.3, 3.0, 24], "900 K": [0.026, 0.25, 2.5, 20]}, "second": {"300 K": [0.025, 0.25, 2.4, 16], "600 K": [0.021, 0.21, 2.0, 14], "900 K": [0.016, 0.16, 1.5, 11]}, "third": {"300 K": [0.0053, 0.054, 0.58, 5.4], "600 K": [0.0059, 0.059, 0.6, 5.5], "900 K": [0.0056, 0.056, 0.56, 5.2]}}, "fermi_level_above_the_conduction_band_bottom_eV": {"300 K": [-0.11, -0.05, 0.02, 0.19], "600 K": [-0.28, -0.16, -0.03, 0.16], "900 K": [-0.46, -0.29, -0.1, 0.13]}, "conductivity_mass_in_electron_masses": {"300 K": [1.3, 1.3, 1.4, 1.7], "600 K": [1.5, 1.5, 1.5, 2.0], "900 K": [1.8, 1.8, 1.8, 2.3]}, "seebeck_mass_in_electron_masses": {"300 K": [1.8, 1.8, 1.7, 1.4], "600 K": [1.6, 1.6, 1.6, 1.5], "900 K": [1.6, 1.6, 1.6, 1.5]}, "highest_power_factor_over_relaxation_time_1e10_W_per_m_K2_s": {"300 K": 6.9, "600 K": 14, "900 K": 20}, "doping_at_that_power_factor_per_cm3": {"300 K": 1e+20, "600 K": 3e+20, "900 K": 5e+20}, "seebeck_coefficient_at_that_power_factor_microvolt_per_K": {"300 K": -154, "600 K": -164, "900 K": -174}, "gap_of_these_bands_eV": 4.11}, "ground_state": {"method": "r²SCAN", "program": "dft", "energy_above_hull_meV_per_atom": 0, "magnetic_order": "none"}, "notes_on_the_results": {"notes": ["The bands have a gap of 4.11 eV, against a gap of 4.13 eV without spin–orbit coupling.", "Within 0.3 eV of their bottom, the conduction bands have minima at Γ (one valley) and at the zone-boundary point k = (0.5, 0, 0) (one valley, 0.29 eV higher). Here k is in the reciprocal axes of the conventional cell. Valleys with a barrier of under 15 meV between them count as one."], "on_the_method": {"known_error": "In our only tests with gaps over 1 eV in r²SCAN, on three oxides and TiCoSb, whose gaps reach 2.2 eV, it fell short of all 14 measured coefficients, typically by a third."}}, "run_times": {"this_property": ["r²SCAN+SOC single point with band energies, 3 runs (20 atoms, 36 k-points): from 23 s (bands at 12 k-points) to 5.8 min (bands at 193 k-points) on 16 vCPUs (AMD EPYC), summing to 6.8 min.", "BoltzTraP2, band interpolation and Boltzmann transport (20 atoms, 18 bands, 205 irreducible k-points): 8 s on 4 vCPUs (AMD EPYC).", "BoltzTraP2, band interpolation and search for valleys (20 atoms, 18 bands, 205 irreducible k-points): 4 s on 4 vCPUs (AMD EPYC).", "Together these used 1.8 vCPU-hours."]}}